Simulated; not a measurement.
{"formula": "CePrGeBr2", "space_group": "P3m1", "property": "refractive index and optical absorption", "method": {"name": "r²SCAN+rVV10 by independent particles, moved to HSE06's gap, without excitons, local fields, phonons or spin–orbit coupling", "program": "our DFT code"}, "notes": ["The remaining notes are on the crystal's structure and ground state.", "Pr is calculated as trivalent, with its 4f electrons held in the core, so their moment and levels are left out. Its PAW file is pslibrary's, regenerated with an added f projector that was set by agreement with VASP.", "r²SCAN leaves the 4f electron of trivalent Ce at the Fermi level, which can make an insulator a metal. A partly filled 4f shell has several states in r²SCAN, and a calculation can end in one that is up to 0.1 eV per atom above the lowest.", "Beside the open 4f shell of trivalent Ce, Eu or Yb, the gap in r²SCAN+rVV10 usually opens at the 4f levels, and was 4 to 8 times too narrow in our tests on five oxides.", "r²SCAN+rVV10 can choose the wrong magnetic order, or give one to a crystal that really has none."], "caution": "Some of these results are doubtful; see the notes after them.", "values": {"refractive_index_at_589_nm": null, "onset_of_direct_absorption_at_1_per_μm_eV": null}, "structure": {"cell": {"a": 4.331, "c": 9.897}, "sites": [["Ce", "1a", 0, 0, 0], ["Pr", "1b", "1/3", "2/3", 0.3403], ["Ge", "1c", "2/3", "1/3", 0.1694], ["Br", "1a", 0, 0, 0.52], ["Br", "1b", "1/3", "2/3", 0.8229]], "relaxed_in": "r²SCAN+rVV10", "starting_structure": "a calculated one from the Open Quantum Materials Database"}, "ground_state": {"method": "r²SCAN+rVV10", "program": "our DFT code", "energy_above_hull_meV_per_atom": 0, "magnetic_order_without_the_4f_moments_of_Pr": "antiferromagnetic", "kind_of_order_is_decided_in_this_method": false}, "notes_on_the_results": {"notes": ["The unshifted direct gap is under 0.15 eV. The dipoles grow as one over that gap, and a shift doesn't shrink them, so the absorption near the edge can be far too high. So none of the figures in these notes is given as a value.", "Optical spectrum by independent particles, in our DFT code with r²SCAN+rVV10, without excitons, local fields, phonons or spin–orbit coupling. Every transition is moved up by 0.50 eV, which makes the least direct gap 0.60 eV, as in HSE06. The band gap in HSE06 is 0.56 eV, and without phonons nothing is absorbed between the two.", "The transition across r²SCAN+rVV10's least direct gap is weak: its Kane energy 2|p|²/m is 0.01 eV, as a mean over polarisations (0.02 across c and 0.00 along c). The first one at that point whose mean Kane energy is 1 eV or more lies 0.48 eV higher.", "Averaged over polarisations, absorption reaches 1 per μm (10⁴ cm⁻¹) at 0.62 eV, which is 0.07 eV above the band gap of 0.56 eV, and 10 per μm at 1.14 eV. At 589 nm (2.10 eV) it is 25 per μm.", "Some polarisation reaches 1 per μm at 0.61 eV, and at 1.47 eV all of them do, a spread of 0.86 eV. By axis, it is first reached at 0.61 eV across c and 1.47 eV along c.", "Up to 8 eV, the mean ε₂, smoothed by 0.1 eV, has peaks of 11 at 1.3 eV, 6.8 at 2.5 eV, 7.4 at 5.1 eV and 7.3 at 7.2 eV.", "With the ions held, the mean permittivity is 10.69 in the static limit, for a long-wave index of 3.27 and a birefringence of 0.792. At 589 nm the mean refractive index is 2.56 (2.32 across c and 3.13 along c), with a birefringence of 0.935. That photon's energy lies above the direct gap, so the index there is the real part of a complex one, and can change fast with the wavelength. The mean index doesn't rise from 656 nm to 486, where it is 2.66 and 2.16, so it has no Abbe number.", "Sunlight (AM1.5G) offers 64.4 mA/cm² above the band gap of 0.56 eV, of which a film 500 nm thick on a mirror, with no reflection at its front, absorbs 59.7. With only the radiative loss of a perfect absorber with that gap, the film's efficiency would be 16.1%.", "The shift exceeds the gap that it corrects, so the strength of the absorption near the edge is uncertain. In a magnet one shift for all transitions is crude, and those within an ion's own shell, which colour many such crystals, are missing. Local fields would lower the index and the absorption most for light polarised perpendicular to its layers. The 4f electrons of Pr are held in the core, so every transition from or to them is missing. r²SCAN+rVV10 misplaces the f levels of Ce, so the transitions from or to them are unreliable.", "The order of its spins splits polarisations that the given structure makes alike, so the spread of the onsets is unsure, and the birefringence may owe something to that order.", "The remaining notes are on the crystal's structure and ground state.", "The magnetic order is undecided, since the lowest states are too close to rank with confidence.", "An earlier run with moments ended about 56 meV per atom below the ground state that is given, in a state of the electrons that the final runs didn't find again. So the crystal's energy is probably too high by about that, and the differences between its magnetic orders are in doubt."], "on_the_method": {"known_error": "Our tests don't cover a spectrum that fails its checks."}}, "run_times": {"this_property": ["Our DFT code, HSE06 single point with band energies, 3 runs (10 atoms, 30 k-points, spin-polarised): from 7.2 min (bands at 6 k-points) to 12 min (bands at 7 k-points) on 16 vCPUs, summing to 28 min.", "Our DFT code, PBEsol+U single point, 2 runs (10 atoms, 10 k-points, spin-polarised): 9 to 45 s each on 4 vCPUs (AMD EPYC).", "Our DFT code, PBEsol+U search for the lowest filling of the orbitals (10 atoms, 10 k-points, spin-polarised, light settings): 21 s on 4 vCPUs (AMD EPYC).", "Our DFT code, r²SCAN+rVV10 single point with independent-particle optics, 2 runs (10 atoms, 135 k-points, spin-polarised): 88 s (1 k-point for the optics, 48 empty bands) and 14 min (90 empty bands, k·p interpolation between the k-points) on 16 vCPUs (Intel Xeon).", "Together these used 12 vCPU-hours."]}}